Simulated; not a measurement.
{"formula": "Ba2YbPuO6", "space_group": "C2/m", "property": "magnetic ground state among collinear orders", "method": {"name": "r²SCAN", "program": "dft", "known_error": "On compounds of Ce, Yb and the actinides in our tests, it told rightly whether a magnet has a net moment or is an antiferromagnet in 29 of 41, and gave moments to 30 of 43 that have no magnetic order."}, "notes": ["The moments are spins alone, and a site's is that within a sphere whose radius is about 0.4 of its atom's shortest bond.", "A label such as O1 counts that element's sites, in the structure's order.", "r²SCAN binds trivalent Yb too weakly, by about 0.6 eV for each Yb atom beyond its usual error, and divalent YbCl₂ by 0.4, in our tests against measurement. It also puts Yb's filled 4f levels too high, which narrows the gap of a compound of divalent Yb or closes it.", "A partly filled 5f shell has several states in r²SCAN, and a calculation can end in one that is up to 0.1 eV per atom above the lowest, with another gap and another ranking of the magnetic orders. An order of the 5f electrons can distort a crystal far more here than it really does: in our tests it strained a cubic one by 3.5%.", "The moments on plutonium are the spins alone, without the orbital moment, which opposes the spin and is usually as large or larger. The real moments on plutonium, and their order, may be quite different, or they may vanish.", "The fillings of the 5f orbitals in these states weren't compared, so some of the difference between them may not be a coupling of the spins.", "r²SCAN puts the filled 5f levels of plutonium too high and the empty ones too low, so the real gap may be much wider than r²SCAN's, as it was by 1.5 to 2 eV in our tests of three dioxides."], "caution": "Some of these results are doubtful; see the notes after them.", "structure": {"cell": {"a": 10.543, "b": 6.074, "c": 6.126, "beta": 125.48}, "sites": [["Ba", "4i", 0.2497, 0, 0.7456], ["Yb", "2a", 0, 0, 0], ["Pu", "2d", 0, 0.5, 0.5], ["O", "4i", 0.2556, 0, 0.1943], ["O", "8j", 0.0327, 0.253, 0.2875]], "relaxed_in": "r²SCAN", "starting_structure": "a guess, made by putting other elements into another crystal's structure, and relaxing or resizing it with learned potentials"}, "values": {"magnetic_order": "ferromagnetic", "kind_of_order_is_decided_in_this_method": false, "net_moment_μB_per_formula_unit": 4.0, "magnetisation_T": 0.29, "site_moments_μB": {"Yb": 0.92, "Pu": [2.8, 2.74], "O1": -0.03}, "list_of_orders": [{"order": "spins opposed in half of the Pu–Pu pairs at 6.11 Å and half of the Pu–Yb pairs at 4.31 Å", "energy_meV_per_magnetic_atom": -189}, {"order": "spins opposed in 2/3 of the Pu–Pu pairs at 6.11 Å and none of the Pu–Yb pairs at 4.31 Å", "energy_meV_per_magnetic_atom": -140}, {"order": "spins opposed in 2/3 of the Pu–Pu pairs at 6.11 Å and all of the Pu–Yb pairs at 4.31 Å", "energy_meV_per_magnetic_atom": -90}, {"order": "Pu opposed to Yb (spins opposed in none of the Pu–Pu pairs at 6.11 Å and all of the Pu–Yb pairs at 4.31 Å) with another filling of the orbitals", "energy_meV_per_magnetic_atom": -81}, {"order": "Pu opposed to Yb (spins opposed in none of the Pu–Pu pairs at 6.11 Å and all of the Pu–Yb pairs at 4.31 Å)", "energy_meV_per_magnetic_atom": 0}]}, "ground_state": {"method": "r²SCAN", "program": "dft", "energy_above_hull_meV_per_atom": 0}, "notes_on_the_results": {"notes": ["By their coarse meshes of k-points, the list's energies can be several meV off.", "The crystal's relaxation began in space group Fm-3m with 10 atoms in the primitive cell, and didn't keep that symmetry.", "The magnetic order is undecided, since the runs disagree on how the lowest states rank. The values are for one of them.", "This is the lowest state found from eight collinear starts. The list's distances and energies, per Yb or Pu atom, are from rougher runs with fewer k-points, on the structure relaxed from parallel spins. With the two compared states relaxed and with the full k-points, the lowest of them no longer lies lower. The list leaves out further states, from −66 up.", "Its bands and formation energy have no values with spin–orbit coupling, since the further runs for that didn't find the crystal's magnetic state again.", "The sizes of their spin moments in μB with the coupling, and in brackets without it, are: Yb 0.84 (0.90), Pu 2.58 (0.76 to 2.73), net 2.84 (1.00) per formula unit."]}}